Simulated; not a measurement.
{"reaction": "Bi(NHMe)3 → BiH(NHMe)2 + HN=CH2", "what": "β-Hydride elimination from NHMe in tris(methylamido)bismuth, in the gas", "ligands": {"NHMe": "methylamido"}, "about": "Each species is calculated as one uncharged molecule in vacuum, in its lowest form found, whatever its form in a real solid, liquid or vapour. Molecules are chosen to fill series, and some have never been made.", "series": ["β-Hydride elimination from NHMe in M(NHMe)3, in the gas", "β-Hydride elimination from X in BiX3, in the gas"], "method": {"program": "The DFT code, in Gaussian basis sets, with all electrons and scalar relativity (X2C).", "structures": "Shapes, conformers and spins were searched with the learned potential OrbMol-v2. The lowest few of each spin were then relaxed in PBE0-D3(BJ), which also gave the harmonic vibrations. That used x2c-TZVPPall on C and H, and the energies' basis on other atoms.", "energies": "Single points on those structures, each with a search for lower electronic states, in x2c-TZVPPall (quadruple zeta from K on) with added diffuse functions, and with no counterpoise correction. Open shells are unrestricted, and so is a singlet where that lowers it. Each species has the spin that is lowest in ωB97M-V, which is the main method. ωB97M(2) is a double hybrid.", "CCSD(T)": "On restricted Hartree–Fock orbitals, in x2c-TZVPPall, plus MP2's change on going to x2c-QZVPPall with added diffuse functions. Hf to Hg instead have cc-pwCVTZ-PP and cc-pwCVQZ-PP, with core potentials. The valence is correlated, with any shells just under it, and the rest is frozen. It isn't extrapolated to a complete basis.", "thermal_terms": "An ideal gas at 1 bar, of rigid rotors with PBE0-D3(BJ)'s unscaled harmonic vibrations. The entropy of modes under about 100 cm⁻¹ is damped by Grimme's formula. Only one conformer counts, so entropies and free energies of floppy molecules are rough. All the methods share these terms, and the spin–orbit shift.", "charges_and_bond_orders": "Intrinsic charges and spin populations come from the DFT code's own form of intrinsic atomic orbitals, and bond orders are Wiberg–Mayer indices in similar orbitals.", "spin_orbit_coupling": "Its shift is that of self-consistent two-component PBE0, in a triple-zeta basis with spin–orbit core potentials on heavy atoms. A light degenerate radical has its first-order lowering instead, and a free F, Cl or Br atom has its hydride's shift plus that lowering (an atom's from the DFT code's built-in PBE atom)."}, "check_against_measurements": "This kind of step is unchecked, as the check had no such case. On 16 measured enthalpies of reductive elimination (of H2, CH4, SiH4 or a halogen, mostly from groups 13 and 14), ωB97M-V is off by a mean of 11 kJ/mol (3.7%), and passes the marks that were set beforehand.", "check_of_the_search": "Of 139 random reactions that were searched again, with 2.5 times the effort and other random starts, 0 of 263 species and 2 of 32 saddles came out over 4 kJ/mol lower. The largest fall in a barrier was 41 kJ/mol (13%). The reaction enthalpies moved by a mean of 0.1 kJ/mol (0.04%). That leaves out 1 whose repeat hadn't ended.", "products_less_reactants": {"enthalpy_at_298_K_kJ_per_mol": {"ωB97M-V": 103.1, "PBE0-D3(BJ)": 115.5, "r²SCAN-D4": 113.5, "ωB97M(2)": 108.2, "CCSD(T)": 103.2}, "agreement": "The 5 values agree on its sign. They span 12 kJ/mol, or 12% of ωB97M-V's.", "its_parts_kJ_per_mol": {"ωB97M-V electronic energy": 122.4, "spin–orbit shift": -2.0, "PBE0-D3(BJ) zero-point energy": -18.5, "heating to 298 K": 1.2}, "PBE0-D3(BJ)_entropy_at_298_K_J_per_mol_K": 163, "ωB97M-V_Gibbs_energy_at_1_bar_kJ_per_mol": {"298 K": 55, "500 K": 20, "700 K": -13}, "D3(BJ)_dispersion's_part_of_PBE0's_value_kJ_per_mol": 10.8}, "barrier": {"path": "One step, in the reactant's spin, in which a hydrogen moves from the ligand's β carbon to the centre, through a four-membered ring. No other mechanism was searched, and one may be faster.", "search": "It's the lowest found in 32 tries with the learned potential OrbMol-v2, refined in PBE0-D3(BJ). It was followed downhill to both sides in PBE0-D3(BJ) too.", "check_against_measurements": "This reaction counts as unchecked, as the check had too few cases like it. A check on 9 measured activation energies (of β-hydride elimination from alkyls of B, Al and Ga, and of the decay of SiH4, Si2H6 and GeH4) missed its marks, as only 5 gave a saddle in PBE0. With ωB97M-V added for such saddles, 9 of the same cases give one, and ωB97M-V is off by a mean of 10 kJ/mol (6.3%), and most on Si2H6, whose saddle lies under its products. Its changes between like molecules are 83% off, and too few are clear for a verdict.", "from_the_separate_reactants_to_the_saddle_without_tunnelling": {"enthalpy_at_298_K_kJ_per_mol": {"ωB97M-V": 186.1, "PBE0-D3(BJ)": 171.6, "r²SCAN-D4": 160.7, "ωB97M(2)": 187.6, "CCSD(T)": 185.3}, "agreement": "The 5 values agree on its sign. They span 27 kJ/mol, or 15% of ωB97M-V's.", "its_parts_kJ_per_mol": {"ωB97M-V electronic energy": 202.2, "spin–orbit shift": 1.0, "PBE0-D3(BJ) zero-point energy": -16.8, "heating to 298 K": -0.2}, "PBE0-D3(BJ)_entropy_at_298_K_J_per_mol_K": -1, "ωB97M-V_Gibbs_energy_at_1_bar_kJ_per_mol": {"298 K": 186, "500 K": 187, "700 K": 188}, "D3(BJ)_dispersion's_part_of_PBE0's_value_kJ_per_mol": 1.7}, "saddle_in_PBE0-D3(BJ)": {"imaginary_wavenumber_cm⁻¹": 731, "breaking": [{"bond": "C–H", "length_Å": 1.451, "order": 0.43}, {"bond": "Bi–N", "length_Å": 2.709, "order": 0.28}], "forming": [{"bond": "Bi–H", "length_Å": 2.018, "order": 0.41}], "moving_hydrogen's_intrinsic_charge_e": -0.08, "centre's_intrinsic_charge_e": 1.08, "atoms_Å": "Bi 0.000 0.000 0.000; C -2.144 2.280 0.356; N -0.963 1.634 0.877; H -1.930 2.753 -0.605; H -3.009 1.616 0.218; H -2.449 3.083 1.032; H -1.002 1.434 1.869; C -1.254 -1.383 2.134; N -0.224 -0.681 2.612; H -2.236 -0.911 2.221; H -1.290 -2.475 2.200; H -1.322 -1.362 0.685; H 0.580 -1.287 2.757; C -0.144 -0.018 -3.148; N -0.443 0.728 -1.951; H -1.018 -0.521 -3.582; H 0.297 0.614 -3.928; H 0.592 -0.799 -2.930; H -1.146 1.438 -2.085"}}, "rates": {"method": "Transition-state theory for this one path, with no tunnelling or recrossing. It's capped where the step or its reverse would outrun the collisions of hard spheres 5 Å across. It's the forward rate alone, in the high-pressure limit, so a small molecule at a reactor's pressure can be far slower, and a surface far faster. The rates aren't checked against measurements, and an error of 10 kJ/mol changes one 8-fold at 300 °C. The methods share their entropies, whose error can be tenfold too, and isn't in the spread.", "200 °C": {"log10_of_the_rate_per_s": {"ωB97M-V": -7.6, "PBE0-D3(BJ)": -6.0, "r²SCAN-D4": -4.8, "ωB97M(2)": -7.8, "CCSD(T)": -7.5}, "spread_across_methods_in_powers_of_ten": 3.0, "in_ωB97M-V": {"set_by": "the saddle", "ΔH_kJ_per_mol": 186, "log10_of_the_prefactor_of_exp(−ΔH/RT)_per_s": 12.9}}, "300 °C": {"log10_of_the_rate_per_s": {"ωB97M-V": -4.0, "PBE0-D3(BJ)": -2.7, "r²SCAN-D4": -1.7, "ωB97M(2)": -4.1, "CCSD(T)": -3.9}, "spread_across_methods_in_powers_of_ten": 2.5, "in_ωB97M-V": {"set_by": "the saddle", "ΔH_kJ_per_mol": 186, "log10_of_the_prefactor_of_exp(−ΔH/RT)_per_s": 12.9}}, "400 °C": {"log10_of_the_rate_per_s": {"ωB97M-V": -1.4, "PBE0-D3(BJ)": -0.3, "r²SCAN-D4": 0.6, "ωB97M(2)": -1.5, "CCSD(T)": -1.4}, "spread_across_methods_in_powers_of_ten": 2.1, "in_ωB97M-V": {"set_by": "the saddle", "ΔH_kJ_per_mol": 186, "log10_of_the_prefactor_of_exp(−ΔH/RT)_per_s": 13.0}}}, "species": [{"species": "Bi(NHMe)3", "name": "tris(methylamido)bismuth", "formula": "C3H12BiN3", "spin": "singlet", "starts_relaxed": {"by the learned potential": 32, "by DFT, until clearly higher": 3}, "in_PBE0-D3(BJ)": {"bonds_to_the_centre": [{"ligand": "NHMe", "count": 3, "distances_Å": {"Bi–N": 2.134}, "bond_order": 0.84, "relaxed_force_constant_N_per_m": 217, "ligand's_intrinsic_charge_e": -0.35}], "angles_degrees": {"N–Bi–N": [86, 89, 103]}, "centre's_charge_e": {"intrinsic": 1.11, "Bader": 1.45}, "dipole_moment_D": 1.23, "highest_filled_level_eV": -6.02, "orbital_gap_eV": 5.36, "zero_point_energy_kJ_per_mol": 422.2, "entropy_at_298_K_J_per_mol_K": 456, "strongest_harmonic_infrared_bands_[cm⁻¹,km/mol]": [[440, 85], [1099, 210], [2975, 234], [2983, 89], [3046, 127]], "atoms_Å": "Bi 0.000 0.000 0.000; C -1.957 0.489 2.327; N -1.006 -0.484 1.819; H -2.880 0.593 1.739; H -1.479 1.470 2.370; H -2.249 0.228 3.349; H -1.429 -1.400 1.734; C 1.769 1.287 2.202; N 0.984 1.594 1.023; H 1.953 2.193 2.789; H 2.742 0.822 1.994; H 1.203 0.601 2.837; H 1.485 2.196 0.383; C 2.504 -1.796 -0.319; N 1.249 -1.678 0.398; H 2.326 -1.731 -1.396; H 2.958 -2.775 -0.139; H 3.255 -1.034 -0.066; H 1.389 -1.729 1.401"}}, {"species": "BiH(NHMe)2", "name": "hydridobis(methylamido)bismuth", "formula": "C2H9BiN2", "spin": "singlet", "starts_relaxed": {"by the learned potential": 32, "by DFT, until clearly higher": 3}, "in_PBE0-D3(BJ)": {"bonds_to_the_centre": [{"ligand": "H", "count": 1, "distances_Å": {"Bi–H": 1.793}, "bond_order": 0.95, "relaxed_force_constant_N_per_m": 192, "ligand's_intrinsic_charge_e": -0.13}, {"ligand": "NHMe", "count": 2, "distances_Å": {"Bi–N": 2.142}, "bond_order": 0.85, "relaxed_force_constant_N_per_m": 205, "ligand's_intrinsic_charge_e": -0.36}], "angles_degrees": {"H–Bi–N": [90, 91], "N–Bi–N": [101]}, "centre's_charge_e": {"intrinsic": 0.86, "Bader": 1.27}, "dipole_moment_D": 1.02, "highest_filled_level_eV": -6.16, "orbital_gap_eV": 5.48, "zero_point_energy_kJ_per_mol": 298.5, "entropy_at_298_K_J_per_mol_K": 392, "strongest_harmonic_infrared_bands_[cm⁻¹,km/mol]": [[450, 148], [1105, 118], [1806, 248], [2972, 160], [3046, 84]], "atoms_Å": "Bi 0.000 0.000 0.000; H 0.087 -0.273 1.770; C 1.671 2.370 1.086; N 0.512 2.062 0.272; H 1.805 3.454 1.162; H 2.619 1.945 0.726; H 1.510 1.992 2.099; H 0.574 2.520 -0.629; C 2.654 -0.512 -1.430; N 1.934 -0.893 -0.230; H 2.038 -0.722 -2.310; H 3.565 -1.108 -1.536; H 2.945 0.548 -1.482; H 2.502 -0.735 0.593"}}, {"species": "HN=CH2", "name": "methanimine", "formula": "CH3N", "smiles": "C=N", "spin": "singlet"}], "run_times": ["search over shapes, conformers and spins, with the learned potential OrbMol-v2, 3 runs (5 to 19 atoms): 16 to 138 s each on 4 vCPUs (AMD EPYC).", "PBE0-D3(BJ) relaxations and vibrations, in the DFT code, 2 runs (14 to 19 atoms): 177 to 442 s each on 8 vCPUs (AMD EPYC).", "single points in four functionals, with PBE0's charges and bond orders, in the DFT code, 3 runs (14 to 19 atoms): 86 to 175 s each on 8 vCPUs (AMD EPYC).", "PBE0-D3(BJ) relaxations and vibrations, in the DFT code (5 atoms): 31 s on 4 vCPUs (AMD EPYC).", "single points in four functionals, with PBE0's charges and bond orders, in the DFT code (5 atoms): 21 s on 4 vCPUs (AMD EPYC).", "PBE0 single points without and with spin–orbit coupling, in the DFT code, 2 runs (19 atoms): 12 to 14 s each on 8 vCPUs (AMD EPYC).", "CCSD(T) in a triple-zeta basis, and MP2 in a quadruple-zeta one, in the DFT code, 2 runs (19 atoms): 165 to 214 s each on 32 vCPUs (AMD EPYC).", "PBE0 single points without and with spin–orbit coupling, in the DFT code, 2 runs (5 to 14 atoms): 6 to 13 s each on 4 vCPUs (AMD EPYC).", "CCSD(T) in a triple-zeta basis, and MP2 in a quadruple-zeta one, in the DFT code (14 atoms): 94 s on 16 vCPUs (AMD EPYC).", "CCSD(T) in a triple-zeta basis, and MP2 in a quadruple-zeta one, in the DFT code (5 atoms): 10 s on 4 vCPUs (AMD EPYC).", "search for the saddle point, with the learned potential OrbMol-v2 (19 atoms): 354 s on 4 vCPUs (AMD EPYC).", "PBE0-D3(BJ) saddle search and vibrations, in the DFT code (19 atoms): 885 s on 8 vCPUs (AMD EPYC)."]}